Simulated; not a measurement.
{"formula": "Ba3Lu2UO9", "space_group": "P-3m1", "property": "spin–orbit splittings at the band edges", "method": {"name": "r²SCAN with spin–orbit coupling", "program": "dft", "known_error": "In our tests on 11 semiconductors with no atom heavier than tellurium, r²SCAN's split-off energies were typically 5% under the measured ones (in Carrier and Wei, arXiv:cond-mat/0403409), while its gaps are usually too narrow, and its spin splittings have had only one test against measurement (Sakano et al., arXiv:1205.3005)."}, "notes": ["The bands, and so the gap, were made self-consistent with spin–orbit coupling, with no atom moved.", "The crystal has an inversion, which with time reversal keeps every level twofold, so no band's spins are split.", "r²SCAN puts lutetium's filled 4f level too high, so it may form the valence top here or mix into it, where a real crystal's doesn't.", "Coordinates of k are in the reciprocal axes of the conventional cell.", "The remaining notes are on the crystal's structure and ground state.", "Where empty 5f levels set the gap, that in r²SCAN can be far narrower than a hybrid functional's, and we haven't tested it against measurement.", "With spin–orbit coupling a gap in r²SCAN is usually too narrow, so it needn't be nearer the real one than the gap without."], "structure": {"cell": {"a": 6.091, "c": 7.496}, "sites": [["Ba", "1a", 0, 0, 0], ["Ba", "2d", "1/3", "2/3", 0.3074], ["Lu", "2d", "1/3", "2/3", 0.8394], ["U", "1b", 0, 0, 0.5], ["O", "3e", 0.5, 0, 0], ["O", "6i", 0.1608, 0.8392, 0.6607]], "relaxed_in": "r²SCAN", "starting_structure": "a guess, made by putting other elements into another crystal's structure, and relaxing or resizing it with learned potentials"}, "values": {"r²SCAN_gap_without_the_coupling_eV": 1.78, "r²SCAN_gap_with_the_coupling_eV": 1.54, "valence_top_at": "near k = (0, 0.33, 0.33)", "conduction_bottom_at": "H", "valence_spin_splitting_meV": 0, "valence_spin_splitting_coefficient_α_eV_Å": 0, "conduction_spin_splitting_meV": 0, "conduction_spin_splitting_coefficient_α_eV_Å": 0}, "ground_state": {"method": "r²SCAN", "program": "dft", "energy_above_hull_meV_per_atom": 0, "magnetic_order": "none"}, "notes_on_the_results": {"notes": ["Without the coupling, neither edge is a threefold level that lies clear of the other bands, so no split-off energy is given."]}, "run_times": {"this_property": ["r²SCAN+SOC single point with band energies (15 atoms, 36 k-points, with a search for the band edges over many further k-points): 13 s on 16 vCPUs (AMD EPYC)."]}}